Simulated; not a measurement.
{"formula": "Rb4CdBr6", "space_group": "R-3c", "property": "surface energy and band edges", "of": {"face": "(1 0 -1 1)", "terminations": ["Br, with half a plane of Rb at 0.38 Å and Rb at 1.50 Å beneath it as cut", "Br, with half a plane of Rb at 0.38 Å and Rb at 1.50 Å beneath it as cut"]}, "method": {"name": "r²SCAN+rVV10 on a slab, with HSE06 for the band edges that are marked so", "program": "dft", "known_error": "In our tests on ten faces, ionisation energies were on average 0.4 eV off in HSE06 and 0.8 in r²SCAN, and up to 1.1 and 1.7 too low (MgO), and seven faces' affinities 0.3 and 0.4 eV off on average, and up to 0.9 and 1.2; the surface energy is untested."}, "notes": ["The band edges are the crystal's own, and leave out the face's states in the gap, which either side may hold.", "The cut isn't flat, but goes round some atoms.", "The cut breaks 17.7 Rb–Br (3.34 to 3.59 Å) bonds per nm², for the two new faces together.", "The slab's two sides end in the same planes, but their atoms may lie differently, so its energy and stress are their means, and any pair of numbers has one for each.", "The slab is bare and stoichiometric. A learned potential (PET-OMat) chose its cut and starting positions, from which r²SCAN+rVV10 relaxed it, with its middle held. A reconstruction may have been missed.", "The remaining notes are on the crystal's structure and ground state.", "The gap of a halide in r²SCAN+rVV10 is typically 25 to 35% too narrow, by our tests."], "structure": {"cell": {"a": 12.919, "c": 16.189}, "sites": [["Rb", "6a", 0, 0, 0.25], ["Rb", "18e", 0.3773, 0, 0.25], ["Cd", "6b", 0, 0, 0], ["Br", "36f", 0.0304, 0.1908, 0.4]], "relaxed_in": "r²SCAN+rVV10", "starting_structure": "a measured one from the Crystallography Open Database", "slab": {"atoms": 66, "thickness_A": 27.6, "surface_cell": {"a": 9.21, "b": 9.21, "gamma": 90.9}}}, "values": {"mean_surface_energy_J_per_m2": 0.33, "ionisation_energy_eV": [5.81, 6.1], "electron_affinity_eV": [1.96, 2.25], "ionisation_energy_hse06_eV": [6.24, 6.53], "electron_affinity_hse06_eV": [1.74, 2.03], "filled_surface_states_above_valence_top_eV": 0.12, "mean_tensile_surface_stress_averaged_over_directions_N_per_m": 0.0, "outer_atoms_move_out_from_slab_middle_A": [{"Br": -0.03}, {"Br": -0.06}]}, "ground_state": {"method": "r²SCAN+rVV10", "program": "dft", "energy_above_hull_meV_per_atom": 0, "magnetic_order": "none"}, "notes_on_the_results": {"notes": ["Another cut of this face gives 0.27 J/m², as the mean of its two sides.", "Another cut of this face gives 0.36 J/m²."]}, "run_times": {"this_property": ["The learned potential PET-OMat, first guess at the structure, which DFT may not use (22 atoms): 8 s on 4 vCPUs (AMD EPYC).", "The learned potential PET-OMat, screening and relaxations of candidate slabs, 4 runs: from 86 s (at most 128 atoms, 1 face) to 12 min (at most 128 atoms, 13 faces) on 16 vCPUs, summing to 18 min.", "r²SCAN+rVV10 relaxation in a fixed cell, 14 runs (cell with vacuum): from 32 s (44 atoms, 4 k-points, 5 steps) to 2.1 min (132 atoms, 2 k-points, 6 steps) on 16 vCPUs (AMD EPYC), summing to 14 min.", "r²SCAN+rVV10 single point, 26 runs: from 12 s (44 atoms, 2 k-points, cell with vacuum) to 2.3 min (132 atoms, 6 k-points, cell with vacuum) on 16 vCPUs (AMD EPYC), summing to 18 min.", "r²SCAN+rVV10 single point, 3 runs (22 atoms): from 18 s (3×3×3 k-mesh) to 33 s (24 k-points) on 4 vCPUs (AMD EPYC), summing to 78 s.", "r²SCAN+rVV10 single point with band energies, 7 runs (cell with vacuum): from 68 s (66 atoms, 6 k-points, bands at 14 k-points) to 4.5 min (132 atoms, 6 k-points, bands at 10 k-points) on 16 vCPUs (AMD EPYC), summing to 15 min.", "r²SCAN+rVV10 single point with band energies, 2 runs (22 atoms, bands at 1 k-point): 15 s (2×2×2 k-mesh) and 18 s (3×3×3 k-mesh) on 4 vCPUs (AMD EPYC).", "HSE06 single point (22 atoms, 2×2×2 k-mesh): 16 s on 16 vCPUs (AMD EPYC).", "HSE06 single point, 7 runs (cell with vacuum): from 42 s (44 atoms, 2 k-points) to 3.7 min (88 atoms, 2 k-points) on 16 vCPUs (AMD EPYC), summing to 11 min.", "Together these used 20 vCPU-hours.", "These runs were for 7 cuts of its faces together."]}}